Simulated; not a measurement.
{"series": "Ions by the loss of F from TaFₙCl2, in the gas", "what_changes": "the number of F ligands, n", "about": "These values are gathered from the members' own records, and the series may have further members that aren't given here. A pair of members is compared in the methods that have both. The methods disagree on it if two put it in opposite orders, each by more than any stated margin, and it's otherwise too close to tell if one is within that margin. Signs are counted likewise. A percentage is null where the mean size is within the margin. Agreement between methods doesn't show that they're right.", "quantities": [{"quantity": "the threshold at 0 K of dissociative attachment, with the electron on what is lost, in eV", "methods_and_checks": ["A threshold is the least energy that an electron has to bring for the parts at rest, with no barrier or resonance calculated, and a negative one means that the step gives out energy. Single points in PySCF, in a triple-zeta basis with diffuse functions (quadruple zeta for CCSD(T)), on ωB97X-D3(BJ) structures, with a shared spin–orbit shift and, unless the value is vertical, zero-point energy. A member may never have been made. Each ion has the lowest form that any start reached. Other isomers weren't searched for, and may lie lower. Thresholds of attachment aren't checked against measurements."], "members": [{"member": "e⁻ + TaFCl2 → TaCl2 + F⁻", "note": "The methods disagree on the spin of TaCl2: the doublet is lower in ωB97M-V, by up to 0.03 eV. The relaxed TaCl2 is taken as the quartet in every method. The triplet of TaFCl2 lies too close to its singlet to be sure of its spin. Its own record has more doubts.", "ωB97M-V": 3.23, "PBE0-D3(BJ)": 3.02, "r²SCAN-D4": 3.2, "B2GP-PLYP-D3(BJ)": 3.07, "CCSD(T)": 3.07}, {"member": "e⁻ + TaF2Cl2 → TaFCl2 + F⁻", "note": "The triplet of TaFCl2 lies too close to its singlet to be sure of its spin. In ωB97M-V, TaFCl2 is a mixture of spins (⟨S²⟩ is 0.29, against 0.00 for a pure singlet), and no energy is corrected for that.", "ωB97M-V": 2.44, "PBE0-D3(BJ)": 2.58, "r²SCAN-D4": 2.68, "B2GP-PLYP-D3(BJ)": 2.49, "CCSD(T)": 2.43}, {"member": "e⁻ + TaF3Cl2 → TaF2Cl2 + F⁻", "ωB97M-V": 2.32, "PBE0-D3(BJ)": 2.37, "r²SCAN-D4": 2.56, "B2GP-PLYP-D3(BJ)": 2.4, "CCSD(T)": 2.39}], "agreement": {"margin": 0.05, "all methods": {"on_each_member's_sign": {"agree": 3, "disagree": 0}, "on_each_pair's_order": {"agree": 2, "disagree": 0, "too_close_to_tell": 1}}, "PBE0-D3(BJ) against ωB97M-V": {"on_each_member's_sign": {"agree": 3, "disagree": 0}, "on_each_pair's_order": {"agree": 3, "disagree": 0}, "mean_difference": -0.00667, "mean_absolute_difference_as_percent_of_the_mean_size": 5.0, "mean_absolute_difference_in_changes_between_members_as_percent_of_their_mean_size": 38.5}, "r²SCAN-D4 against ωB97M-V": {"on_each_member's_sign": {"agree": 3, "disagree": 0}, "on_each_pair's_order": {"agree": 3, "disagree": 0}, "mean_difference": 0.15, "mean_absolute_difference_as_percent_of_the_mean_size": 6.4, "mean_absolute_difference_in_changes_between_members_as_percent_of_their_mean_size": 29.7}, "B2GP-PLYP-D3(BJ) against ωB97M-V": {"on_each_member's_sign": {"agree": 3, "disagree": 0}, "on_each_pair's_order": {"agree": 3, "disagree": 0}, "mean_difference": -0.01, "mean_absolute_difference_as_percent_of_the_mean_size": 3.6, "mean_absolute_difference_in_changes_between_members_as_percent_of_their_mean_size": 26.4}, "CCSD(T) against ωB97M-V": {"on_each_member's_sign": {"agree": 3, "disagree": 0}, "on_each_pair's_order": {"agree": 2, "disagree": 0, "too_close_to_tell": 1}, "mean_difference": -0.0333, "mean_absolute_difference_as_percent_of_the_mean_size": 3.0, "mean_absolute_difference_in_changes_between_members_as_percent_of_their_mean_size": 25.3}}}, {"quantity": "the threshold at 0 K of dissociative ionisation, in eV", "methods_and_checks": ["A threshold is the least energy that an electron has to bring for the parts at rest, with no barrier or resonance calculated, and a negative one means that the step gives out energy. Single points in PySCF, in a triple-zeta basis with diffuse functions (quadruple zeta for CCSD(T)), on ωB97X-D3(BJ) structures, with a shared spin–orbit shift and, unless the value is vertical, zero-point energy. A member may never have been made. Each ion has the lowest form that any start reached. Other isomers weren't searched for, and may lie lower. The check that follows covers only the members that are marked as within it. On 16 measured thresholds of dissociative ionisation (of halomethanes, three hydrides and three carbonyls), ωB97M-V is off by a mean of 0.25 eV (2.1%), which passes the limit of 3% that was set beforehand, as do its trends."], "members": [{"member": "e⁻ + TaFCl2 → TaCl2⁺ + F + 2 e⁻", "note": "The triplet of TaFCl2 lies too close to its singlet to be sure of its spin. In ωB97M-V, TaFCl2 is a mixture of spins (⟨S²⟩ is 0.29, against 0.00 for a pure singlet), and no energy is corrected for that.", "ωB97M-V": 14.28, "PBE0-D3(BJ)": 14.0, "r²SCAN-D4": 14.18, "B2GP-PLYP-D3(BJ)": 14.13, "CCSD(T)": 14.24}, {"member": "e⁻ + TaF2Cl2 → TaFCl2⁺ + F + 2 e⁻", "ωB97M-V": 13.64, "PBE0-D3(BJ)": 13.49, "r²SCAN-D4": 13.62, "B2GP-PLYP-D3(BJ)": 13.54, "CCSD(T)": 13.56}, {"member": "e⁻ + TaF3Cl2 → TaF2Cl2⁺ + F + 2 e⁻", "ωB97M-V": 13.1, "PBE0-D3(BJ)": 12.95, "r²SCAN-D4": 13.11, "B2GP-PLYP-D3(BJ)": 13.05, "CCSD(T)": 13.1}], "agreement": {"margin": 0.05, "all methods": {"on_each_member's_sign": {"agree": 3, "disagree": 0}, "on_each_pair's_order": {"agree": 3, "disagree": 0}}, "PBE0-D3(BJ) against ωB97M-V": {"on_each_member's_sign": {"agree": 3, "disagree": 0}, "on_each_pair's_order": {"agree": 3, "disagree": 0}, "mean_difference": -0.193, "mean_absolute_difference_as_percent_of_the_mean_size": 1.4, "mean_absolute_difference_in_changes_between_members_as_percent_of_their_mean_size": 11.0}, "r²SCAN-D4 against ωB97M-V": {"on_each_member's_sign": {"agree": 3, "disagree": 0}, "on_each_pair's_order": {"agree": 3, "disagree": 0}, "mean_difference": -0.0367, "mean_absolute_difference_as_percent_of_the_mean_size": 0.3, "mean_absolute_difference_in_changes_between_members_as_percent_of_their_mean_size": 9.3}, "B2GP-PLYP-D3(BJ) against ωB97M-V": {"on_each_member's_sign": {"agree": 3, "disagree": 0}, "on_each_pair's_order": {"agree": 3, "disagree": 0}, "mean_difference": -0.1, "mean_absolute_difference_as_percent_of_the_mean_size": 0.7, "mean_absolute_difference_in_changes_between_members_as_percent_of_their_mean_size": 8.5}, "CCSD(T) against ωB97M-V": {"on_each_member's_sign": {"agree": 3, "disagree": 0}, "on_each_pair's_order": {"agree": 3, "disagree": 0}, "mean_difference": -0.04, "mean_absolute_difference_as_percent_of_the_mean_size": 0.3, "mean_absolute_difference_in_changes_between_members_as_percent_of_their_mean_size": 6.8}}}, {"quantity": "the threshold at 0 K of dissociative attachment, with the electron on what remains, in eV", "methods_and_checks": ["A threshold is the least energy that an electron has to bring for the parts at rest, with no barrier or resonance calculated, and a negative one means that the step gives out energy. Single points in PySCF, in a triple-zeta basis with diffuse functions (quadruple zeta for CCSD(T)), on ωB97X-D3(BJ) structures, with a shared spin–orbit shift and, unless the value is vertical, zero-point energy. A member may never have been made. Each ion has the lowest form that any start reached. Other isomers weren't searched for, and may lie lower. Thresholds of attachment aren't checked against measurements."], "members": [{"member": "e⁻ + TaFCl2 → TaCl2⁻ + F", "note": "The methods disagree on the spin of TaCl2⁻: the singlet is lower in r²SCAN-D4, by up to 0.10 eV. The relaxed TaCl2⁻ is taken as the triplet in every method. The triplet of TaFCl2 lies too close to its singlet to be sure of its spin. Its own record has more doubts.", "ωB97M-V": 4.86, "PBE0-D3(BJ)": 4.9, "r²SCAN-D4": 5.28, "B2GP-PLYP-D3(BJ)": 4.87, "CCSD(T)": 4.8}, {"member": "e⁻ + TaF2Cl2 → TaFCl2⁻ + F", "ωB97M-V": 4.64, "PBE0-D3(BJ)": 4.66, "r²SCAN-D4": 4.91, "B2GP-PLYP-D3(BJ)": 4.64, "CCSD(T)": 4.52}, {"member": "e⁻ + TaF3Cl2 → TaF2Cl2⁻ + F", "ωB97M-V": 3.63, "PBE0-D3(BJ)": 3.8, "r²SCAN-D4": 4.05, "B2GP-PLYP-D3(BJ)": 3.79, "CCSD(T)": 3.63}], "agreement": {"margin": 0.05, "all methods": {"on_each_member's_sign": {"agree": 3, "disagree": 0}, "on_each_pair's_order": {"agree": 3, "disagree": 0}}, "PBE0-D3(BJ) against ωB97M-V": {"on_each_member's_sign": {"agree": 3, "disagree": 0}, "on_each_pair's_order": {"agree": 3, "disagree": 0}, "mean_difference": 0.0767, "mean_absolute_difference_as_percent_of_the_mean_size": 1.8, "mean_absolute_difference_in_changes_between_members_as_percent_of_their_mean_size": 12.2}, "r²SCAN-D4 against ωB97M-V": {"on_each_member's_sign": {"agree": 3, "disagree": 0}, "on_each_pair's_order": {"agree": 3, "disagree": 0}, "mean_difference": 0.37, "mean_absolute_difference_as_percent_of_the_mean_size": 8.5, "mean_absolute_difference_in_changes_between_members_as_percent_of_their_mean_size": 12.2}, "B2GP-PLYP-D3(BJ) against ωB97M-V": {"on_each_member's_sign": {"agree": 3, "disagree": 0}, "on_each_pair's_order": {"agree": 3, "disagree": 0}, "mean_difference": 0.0567, "mean_absolute_difference_as_percent_of_the_mean_size": 1.3, "mean_absolute_difference_in_changes_between_members_as_percent_of_their_mean_size": 13.0}, "CCSD(T) against ωB97M-V": {"on_each_member's_sign": {"agree": 3, "disagree": 0}, "on_each_pair's_order": {"agree": 3, "disagree": 0}, "mean_difference": -0.06, "mean_absolute_difference_as_percent_of_the_mean_size": 1.4, "mean_absolute_difference_in_changes_between_members_as_percent_of_their_mean_size": 9.8}}}]}